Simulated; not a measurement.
{"formula": "Yb2Be2NiSi2O10", "space_group": "P2_1/c", "property": "a calculation that gave no result", "of": {"calculation": "small strains"}, "method": {"name": "small strains, for the crystal as relaxed in r²SCAN+U (U = 2.4 eV on Ni)", "program": "The DFT code for the ground state"}, "notes": ["The remaining notes are on the crystal's structure and ground state.", "r²SCAN binds trivalent Yb too weakly, by about 0.6 eV for each Yb atom beyond its usual error, and divalent YbCl₂ by 0.4, in our tests against measurement. It also puts Yb's filled 4f levels too high, which narrows the gap of a compound of divalent Yb or closes it.", "Beside the open 4f shell of trivalent Ce, Eu or Yb, the gap in r²SCAN+U usually opens at the 4f levels, and was 4 to 8 times too narrow in our tests on five oxides.", "r²SCAN+U can choose the wrong magnetic order, or give one to a crystal that really has none."], "caution": "The crystal's structure or ground state is in some doubt; see the notes after the results.", "structure": {"cell": {"a": 4.677, "b": 7.387, "c": 9.866, "beta": 89.9}, "sites": [["Yb", "4e", -0.0005, 0.1062, 0.3271], ["Be", "4e", 0.4589, 0.0863, 0.8363], ["Ni", "2a", 0, 0, 0], ["Si", "4e", 0.5159, 0.2185, 0.577], ["O", "4e", 0.2055, 0.5895, 0.669], ["O", "4e", 0.2424, 0.5796, 0.9741], ["O", "4e", 0.3096, 0.2095, 0.9545], ["O", "4e", 0.3016, 0.6096, 0.3616], ["O", "4e", 0.3023, 0.1542, 0.698]], "relaxed_in": "r²SCAN+U (U = 2.4 eV on Ni)", "starting_structure": "a calculated one from the Materials Project"}, "ground_state": {"method": "r²SCAN+U", "program": "dft", "energy_above_hull_meV_per_atom": 0, "magnetic_order": "ferrimagnetic"}, "notes_on_the_results": {"notes": ["A strained cell's electrons did not reach self-consistency.", "The remaining notes are on the crystal's structure and ground state.", "The ground state's band edges weren't searched for again with spin–orbit coupling, so its gap with that may be too wide."]}, "run_times": {"this_calculation": ["r²SCAN+U relaxation in a fixed cell for the elastic constants, 4 runs (34 atoms, 300 k-points, spin-polarised): from 19 min (7 steps) to 28 min (6 steps) on 16 vCPUs (AMD EPYC), summing to 94 min.", "r²SCAN+U relaxation in a fixed cell for the elastic constants, with its SCF unconverged, 7 runs (34 atoms, 300 k-points, spin-polarised): 10 to 30 min each on 16 vCPUs (AMD EPYC), summing to 2.2 h.", "Together these used 60 vCPU-hours."]}}